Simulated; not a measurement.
{"material": "amorphous SiO₂/largely crystalline HfO₂ with an oxide layer of 75% Ti and 25% Hg", "family": "dipole layers between amorphous silica and largely crystalline hafnia", "design": {"dopant": "Ti", "codopant": "Hg", "share": 25}, "added_cations_1e14_per_cm2": {"Hg": 1.81, "Ti": 5.44}, "method": "Learned potentials made this structure. NEP89 quenched the two films, and PET-MAD relaxed them, and then, with every mass set to 25 u, melted the middle of the stack at 5000 K, held it at 3200 K for 4.5 ps, cooled it to 1400 K in 9 ps and then to 100 K, and relaxed it. r²SCAN at 500 eV (PAW, Γ point, dipole correction) then relaxed it for up to 12 steps, towards 0.12 eV/Å. Atoms tagged 0 stayed where the potentials put them, and those tagged 2 moved as one body. The undoped stacks' and crystalline oxides' values were calculated beforehand in the DFT code, with the same PAW files. A threshold shift is the vacuum step of a blank, which is the same stack with a layer of HfO₂, less this stack's.", "check_against_measurements": "This method missed its check: for six elements, differences between mean shifts were 0.32 V off, where 0.25 was allowed and predicting no change gives 0.44. That supports a large change's direction, and not its size. The other quantities are unchecked. No measured shift was compared for Hg. Measured with Ti alone, in other stacks: about +0.25 V for 1 nm of its oxide (Maeng et al., Applied Physics Letters 96, 082905, 2010).", "limits": "There is no silicon channel, gate metal or fixed charge, and the layer was put at the interface by hand. The potentials have no explicit long-range electrostatics. PET-MAD's energies favour large dipoles more than r²SCAN's do, so it probably exaggerates differences between layers. The slab's free faces can set its gap. The melt's height is fixed by an assumed volume for each oxide, which the added thickness mostly repeats.", "note": "This is one small glass. Its step scatters from glass to glass by 0.6 to 1.2 V, depending on the layer, so only the mean of many is a prediction. A state's shares are as the DFT code divides it among the atoms, and another division would give other shares.", "zero_of_the_shifts": "The blank only adds HfO₂ to HfO₂, which should shift nothing, yet its vacuum step lies 0.26 ± 0.05 V from that of the stack with no layer, for an unknown cause. So the zero of these shifts is unsure by about that much, and those from the blank were mostly more negative than the measured ones.", "threshold_shift_of_all_cells_V": {"mean": -0.39, "standard_error": 0.068, "cells": 112, "mean_from_the_stack_with_no_layer": -0.12}, "r2SCAN": {"vacuum_step_hafnia_less_silica_eV": -0.504, "slab_gap_eV": 2.226, "highest_filled_state_shares": {"O": 0.95, "Si": 0.0, "Hf": 0.05, "Ti": 0.0, "Hg": 0.0}, "lowest_empty_state_shares": {"O": 0.44, "Si": 0.01, "Hf": 0.01, "Ti": 0.12, "Hg": 0.41}, "threshold_shift_V": -1.08, "largest_force_left_eV_per_angstrom": 0.099, "dopants": {"Hg": {"effective_coordination_number": 2.22, "oxygen_bond_angstrom": 2.112, "share_of_its_oxygens_on_Si": 0.33, "share_of_its_oxygens_on_Hf": 0.67}, "Ti": {"effective_coordination_number": 4.41, "oxygen_bond_angstrom": 1.877, "share_of_its_oxygens_on_Si": 0.17, "share_of_its_oxygens_on_Hf": 0.74}}, "Si_O_Si_bridges": 45, "oxygens_on_one_Si": 6, "O_O_bonds": 0}, "structure_from_the_learned_potentials": {"cell_angstrom": [10.5, 10.5, 29.0], "elements": "O O Si O O O O Si O O O Si O O O Si O Si Si O O O O O O O Si O Si Si O O O Si O O Si O Si O Si O O O O Si O O Si O Si O O O O Si O O Si O O Si Si O O Si Si O Si Si O O O Hf O Hf O Hf Hf Hf Hf Hf O O O O O Hf O O O O O O O Hf O Hf O Hf O Hf O O Hf O Hf O Hf O O O Hf O O O O Hf O O O O O Hf O Hf Hf O O O Hf O Hf O O O O Hf O Hf O O O O O O O O O O Ti Ti Ti Ti Ti O O O Ti O Hg O O Hg O O", "tags": "0111011001111001111101001101100101010000011001100000110001111011000011011112221212222212111212112221222111221211112221221212112112111111222221211111111111111111111111", "positions_angstrom": [[8.967, 6.445, 8.301], [9.576, 0.22, 12.727], [1.743, 2.228, 14.087], [4.803, 6.684, 10.015], [9.405, 0.626, 8.188], [8.309, 6.256, 12.525], [9.276, 4.888, 10.453], [9.169, 3.607, 6.432], [5.308, 5.463, 5.474], [4.872, 5.072, 14.801], [8.895, 9.665, 18.112], [7.409, 7.472, 11.929], [3.704, 8.313, 11.846], [7.286, 8.563, 8.065], [1.901, 3.538, 7.714], [0.518, 0.469, 12.017], [8.209, 10.493, 10.46], [2.215, 4.102, 9.145], [9.558, 10.363, 9.568], [2.717, 9.478, 9.752], [4.008, 9.13, 7.554], [3.717, 4.656, 9.22], [6.119, 5.39, 7.906], [0.86, 5.498, 8.975], [3.623, 0.612, 11.489], [7.056, 1.124, 12.431], [3.455, 10.267, 8.55], [7.383, 3.752, 11.824], [2.92, 9.635, 11.349], [6.698, 5.622, 6.354], [3.082, 10.198, 5.392], [0.244, 0.569, 10.413], [2.336, 0.606, 7.726], [8.103, 10.459, 12.076], [7.866, 4.524, 6.007], [2.539, 1.038, 14.807], [9.377, 0.523, 6.561], [7.292, 7.122, 5.999], [1.704, 3.716, 6.112], [3.676, 7.601, 5.259], [1.979, 0.696, 6.131], [7.713, 8.942, 12.555], [5.899, 7.078, 12.352], [3.804, 6.419, 7.438], [4.608, 0.813, 9.072], [3.426, 5.047, 13.932], [5.269, 2.567, 10.906], [8.884, 2.026, 6.108], [8.414, 7.812, 8.976], [9.402, 3.874, 8.018], [4.685, 5.792, 8.63], [0.396, 0.261, 5.983], [1.199, 1.797, 12.616], [2.604, 3.617, 13.876], [2.661, 4.949, 5.549], [9.754, 5.168, 8.922], [0.123, 4.007, 5.75], [9.679, 4.17, 13.041], [6.32, 2.565, 12.152], [3.701, 5.697, 12.432], [7.636, 7.475, 10.347], [7.172, 8.71, 6.431], [8.655, 4.748, 11.932], [2.626, 2.71, 10.055], [8.358, 9.813, 6.062], [4.127, 9.036, 5.938], [3.829, 6.07, 5.856], [2.122, 2.226, 5.555], [4.468, 6.902, 11.606], [3.99, 1.754, 10.356], [5.762, 9.239, 5.765], [9.703, 8.767, 9.266], [7.512, 1.668, 19.842], [7.376, 3.167, 18.497], [5.376, 2.432, 19.338], [3.864, 9.453, 22.207], [0.363, 5.572, 23.687], [2.112, 1.617, 23.31], [3.841, 8.473, 18.208], [7.36, 4.209, 22.217], [5.603, 5.855, 19.554], [2.113, 6.869, 23.315], [9.103, 5.619, 21.735], [7.365, 8.017, 23.741], [9.1, 0.369, 21.724], [0.362, 8.015, 23.737], [4.028, 2.82, 16.285], [0.362, 4.206, 22.212], [7.324, 9.63, 20.113], [0.271, 9.674, 20.001], [0.205, 1.699, 20.03], [5.615, 8.339, 21.926], [3.932, 9.314, 16.319], [2.111, 5.618, 21.731], [3.822, 0.9, 18.02], [0.136, 8.548, 18.105], [7.36, 2.764, 23.739], [7.362, 9.455, 22.207], [9.109, 3.093, 21.923], [9.132, 5.841, 19.611], [9.112, 8.339, 21.923], [0.361, 9.454, 22.208], [7.357, 0.322, 23.681], [9.13, 4.319, 18.307], [5.806, 3.103, 15.416], [6.2, 9.924, 17.924], [9.108, 1.618, 23.309], [5.611, 3.092, 21.925], [2.001, 0.523, 19.479], [5.614, 5.621, 21.733], [3.882, 4.576, 19.922], [5.761, 4.51, 17.907], [0.402, 3.083, 18.593], [1.103, 1.342, 17.551], [3.864, 0.319, 23.68], [2.114, 3.09, 21.92], [0.363, 2.762, 23.732], [9.115, 0.521, 19.628], [5.61, 0.37, 21.721], [3.863, 8.014, 23.737], [7.306, 4.523, 20.089], [2.113, 8.339, 21.923], [7.339, 7.019, 19.994], [5.614, 6.868, 23.32], [6.687, 1.98, 16.965], [3.9, 3.145, 18.279], [5.61, 1.615, 23.31], [7.787, 3.846, 15.289], [0.04, 4.848, 15.785], [0.354, 0.322, 23.68], [5.665, 0.516, 19.594], [0.279, 2.28, 14.982], [2.206, 5.846, 19.543], [1.869, 4.524, 17.828], [5.741, 7.414, 18.1], [0.426, 4.53, 20.116], [7.359, 5.572, 23.697], [9.111, 6.87, 23.319], [3.859, 2.762, 23.739], [3.862, 4.206, 22.214], [2.109, 0.367, 21.727], [8.797, 7.229, 18.064], [3.862, 5.572, 23.689], [3.852, 7.08, 19.819], [0.398, 7.319, 16.371], [2.38, 2.509, 19.372], [9.22, 1.886, 17.87], [5.437, 0.805, 15.239], [3.941, 9.84, 19.997], [2.007, 9.325, 18.281], [3.755, 0.589, 16.134], [7.365, 8.322, 18.654], [10.18, 0.902, 16.372], [9.519, 3.801, 14.821], [6.84, 0.177, 16.251], [2.678, 6.844, 17.63], [7.057, 8.521, 15.602], [8.416, 0.537, 15.561], [1.539, 5.902, 16.366], [5.528, 2.888, 13.493], [5.846, 6.874, 15.296], [0.181, 9.756, 16.246], [0.453, 6.946, 19.386], [9.064, 7.964, 15.509], [1.528, 9.702, 12.181], [2.476, 6.015, 14.82]]}, "structure_after_r2SCAN": {"cell_angstrom": [10.5, 10.5, 29.0], "elements": "O O Si O O O O Si O O O Si O O O Si O Si Si O O O O O O O Si O Si Si O O O Si O O Si O Si O Si O O O O Si O O Si O Si O O O O Si O O Si O O Si Si O O Si Si O Si Si O O O Hf O Hf O Hf Hf Hf Hf Hf O O O O O Hf O O O O O O O Hf O Hf O Hf O Hf O O Hf O Hf O Hf O O O Hf O O O O Hf O O O O O Hf O Hf Hf O O O Hf O Hf O O O O Hf O Hf O O O O O O O O O O Ti Ti Ti Ti Ti O O O Ti O Hg O O Hg O O", "tags": "0111011001111001111101001101100101010000011001100000110001111011000011011112221212222212111212112221222111221211112221221212112112111111222221211111111111111111111111", "positions_angstrom": [[8.967, 6.445, 8.301], [9.546, 0.31, 12.701], [1.647, 2.47, 13.986], [4.798, 6.756, 9.963], [9.405, 0.626, 8.188], [8.288, 6.356, 12.517], [9.283, 4.954, 10.448], [9.169, 3.607, 6.432], [5.308, 5.463, 5.474], [4.784, 5.34, 14.689], [8.811, 10.091, 17.945], [7.383, 7.56, 11.911], [3.714, 8.42, 11.83], [7.286, 8.563, 8.065], [1.901, 3.538, 7.714], [0.493, 0.569, 12.004], [8.184, 10.565, 10.442], [2.192, 4.134, 9.141], [9.54, 10.382, 9.576], [2.697, 9.53, 9.767], [4.008, 9.13, 7.554], [3.695, 4.69, 9.229], [6.119, 5.39, 7.906], [0.86, 5.498, 8.975], [3.634, 0.693, 11.485], [7.034, 1.255, 12.401], [3.455, 10.267, 8.55], [7.373, 3.862, 11.752], [2.908, 9.732, 11.363], [6.698, 5.622, 6.354], [3.082, 10.198, 5.392], [0.235, 0.59, 10.398], [2.336, 0.606, 7.726], [8.066, 10.567, 12.059], [7.866, 4.524, 6.007], [2.469, 1.302, 14.704], [9.377, 0.523, 6.561], [7.292, 7.122, 5.999], [1.704, 3.716, 6.112], [3.676, 7.601, 5.259], [1.979, 0.696, 6.131], [7.66, 9.044, 12.516], [5.872, 7.161, 12.309], [3.804, 6.419, 7.438], [4.608, 0.813, 9.072], [3.332, 5.276, 13.84], [5.281, 2.632, 10.814], [8.884, 2.026, 6.108], [8.414, 7.812, 8.976], [9.402, 3.874, 8.018], [4.685, 5.792, 8.63], [0.396, 0.261, 5.983], [1.122, 1.955, 12.534], [2.496, 3.858, 13.771], [2.661, 4.949, 5.549], [9.754, 5.168, 8.922], [0.123, 4.007, 5.75], [9.674, 4.296, 13.007], [6.297, 2.692, 12.086], [3.625, 5.826, 12.316], [7.615, 7.505, 10.332], [7.172, 8.71, 6.431], [8.634, 4.857, 11.914], [2.614, 2.739, 10.038], [8.358, 9.813, 6.062], [4.127, 9.036, 5.938], [3.829, 6.07, 5.856], [2.122, 2.226, 5.555], [4.452, 7.007, 11.544], [3.99, 1.802, 10.323], [5.762, 9.239, 5.765], [9.687, 8.782, 9.286], [7.418, 2.084, 19.693], [7.285, 3.573, 18.353], [5.276, 2.841, 19.206], [3.774, 9.887, 22.06], [0.272, 6.006, 23.54], [2.021, 2.05, 23.163], [3.757, 8.858, 18.098], [7.269, 4.643, 22.07], [5.513, 6.246, 19.41], [2.022, 7.303, 23.168], [9.012, 6.053, 21.588], [7.274, 8.451, 23.594], [9.009, 0.802, 21.576], [0.271, 8.449, 23.59], [3.947, 3.156, 16.143], [0.271, 4.64, 22.065], [7.248, 10.056, 19.967], [0.175, 10.093, 19.834], [0.102, 2.126, 19.905], [5.524, 8.773, 21.779], [3.887, 9.638, 16.186], [2.02, 6.052, 21.584], [3.742, 1.274, 17.879], [0.06, 8.942, 17.954], [7.269, 3.198, 23.592], [7.271, 9.889, 22.06], [9.018, 3.527, 21.776], [9.047, 6.249, 19.472], [9.02, 8.773, 21.776], [0.27, 9.888, 22.061], [7.266, 0.756, 23.534], [9.038, 4.734, 18.171], [5.729, 3.399, 15.295], [6.094, 10.28, 17.806], [9.017, 2.052, 23.162], [5.52, 3.526, 21.778], [1.906, 0.907, 19.348], [5.523, 6.055, 21.586], [3.792, 4.976, 19.766], [5.678, 4.9, 17.747], [0.309, 3.476, 18.454], [0.99, 1.666, 17.456], [3.773, 0.753, 23.533], [2.023, 3.523, 21.773], [0.272, 3.196, 23.585], [9.025, 0.942, 19.485], [5.518, 0.803, 21.574], [3.772, 8.448, 23.59], [7.21, 4.938, 19.934], [2.022, 8.773, 21.776], [7.24, 7.434, 19.867], [5.523, 7.302, 23.172], [6.58, 2.309, 16.868], [3.801, 3.527, 18.136], [5.519, 2.049, 23.163], [7.704, 4.158, 15.216], [-0.012, 5.123, 15.716], [0.263, 0.755, 23.533], [5.582, 0.929, 19.457], [0.22, 2.552, 14.896], [2.114, 6.242, 19.407], [1.8, 4.894, 17.691], [5.653, 7.78, 17.964], [0.344, 4.939, 19.962], [7.268, 6.006, 23.55], [9.02, 7.303, 23.172], [3.768, 3.195, 23.592], [3.772, 4.64, 22.067], [2.018, 0.8, 21.58], [8.715, 7.642, 17.95], [3.771, 6.005, 23.542], [3.755, 7.483, 19.687], [0.27, 7.624, 16.236], [2.29, 2.886, 19.228], [9.131, 2.304, 17.722], [5.384, 1.132, 15.112], [3.855, 10.249, 19.862], [1.935, 9.691, 18.156], [3.704, 0.91, 16.018], [7.268, 8.723, 18.527], [10.089, 1.202, 16.274], [9.446, 4.058, 14.798], [6.772, 0.511, 16.137], [2.591, 7.219, 17.478], [6.958, 8.82, 15.504], [8.334, 0.91, 15.426], [1.467, 6.247, 16.247], [5.471, 3.116, 13.372], [5.716, 7.165, 15.259], [0.124, 10.073, 16.115], [0.375, 7.345, 19.24], [8.928, 8.205, 15.438], [1.531, 9.83, 12.215], [2.39, 6.29, 14.678]]}, "run_times": ["melt and quench of 2 cells with the learned potential PET-MAD, 64 runs (166 atoms): 3,304 to 5,383 s each on 4 vCPUs (AMD EPYC, Intel Xeon).", "r²SCAN relaxation, 123 runs (166 atoms): 114 to 1,283 s each on 16 vCPUs (AMD EPYC, Intel Xeon).", "HSE06 single point, 4 runs (166 atoms): 434 to 530 s each on 16 vCPUs (AMD EPYC)."]}